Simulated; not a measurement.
{"fragment": "NiCp2", "formula": "NiC10H10", "covered_by": "N(CH3)2*, 4 in the cell, or 2.6 a nm²", "abbreviations": {"Cp": "cyclopentadienyl, C5H5"}, "face": "NiSi(111)", "about": "Part of a network of reactions for the thermal atomic layer deposition of NiSi on itself. The slab was cut from the crystal at rev-vdW-DF2's lattice (a = 5.156, b = 3.364, c = 5.600 Å), and is 8.2 Å thick, with its lowest 57% of atoms held and Ni and Si outermost. In rev-vdW-DF2 it had the lowest surface energy, by only 1 to 3%, of 39 endings of 9 low-index faces that aren't polar, each in its smallest cell, at chemical potentials midway between those of the film's equilibria with its two neighbouring solids. In rev-vdW-DF2's tests of this slab with Cl, CO and an adatom, a finer k-mesh than the energies' moved an energy of adsorption by up to 0.01 eV (0.8%), a wider cell (where the site was the same) by 0.009 eV (0.7%), and more held layers by 0.03 eV (2.3%), where the percentages are of those energies' mean size.", "method": "Plane-wave PAW DFT in our DFT code. rev-vdW-DF2 made the structures and vibrations, from starts that learned potentials proposed, and r²SCAN+rVV10, optB88-vdW and RPBE are single points on those structures. optB88-vdW is close kin to rev-vdW-DF2, so their agreement shows little. RPBE has no dispersion, so it binds large fragments too weakly, to the slab and to each other. A star marks what is adsorbed. Energies are electronic, with no zero-point energy unless they say so. PET-MAD ran with D3 dispersion. The slab is Ni56Si64, with its lowest 68 atoms held, in a cell of 1.54 nm² by 30 Å, with a dipole correction. Its k-mesh is 2×2 shifted for structures and 3×3 shifted for energies, which are extrapolated from a Gaussian smearing of 0.2 eV. Each energy had a search for lower electronic states. rev-vdW-DF2's also tested for a magnet, and the other methods have spin only where it found one. In a bond or a structure the slab's atoms are marked (s) and the layer's (l), and z is from the slab's highest atom under the layer alone. Atoms count as bonded within 1.22 times the sum of their covalent radii plus 0.1 Å, and hollows of different stacking aren't told apart. Wavenumbers are with the slab held still, so by the reduced mass the stretch of a bond to one of its atoms is too low, by up to about half where that atom is much the lighter. The layer is held still too, so the stretch of a heavy atom's bond to one of its light atoms can be several times too low. The layer's copies are spectators, and whatever the equation names is added to them. Every structure has that same count, which stay whole on the slab but are arranged anew, and its energy is taken against the layer alone, as its own search arranged it, which needn't be the lowest way. What is added can squeeze the spectators into the rest of a small cell, which can cost more than on a wide face at this coverage. Only a metal atom that is added, bare or in a complex, may bond to spectators, and not if one of its ligands is their like. Any other bond to one counts as another species, and so as another step. Whether such a layer would form, or last at a process's temperature, isn't tested here.", "the_layer_alone_in_rev-vdW-DF2": {"copies_by_their_bonds": {"N to 1 Si": 4}}, "known_errors": ["Against 9 binding energies of H, O and small molecules on Ru, Rh and Ir, derived from measurements, the mean absolute error was 0.33 eV (29% of the mean size) in rev-vdW-DF2, 0.49 (43%) in r²SCAN+rVV10, 0.33 (29%) in optB88-vdW and 0.29 (25%) in RPBE. In rev-vdW-DF2, all of them were too strong. RPBE's error is mostly that of NH₃ and two alkanes, which it binds too weakly or not at all. In rev-vdW-DF2, 7 differences between them of over 0.2 eV (0.61 on average) were 25% off, and 100% had the right sign. So rev-vdW-DF2 missed our pass mark (0.2 eV and 25%, with differences under 50% off and 85% right in sign). Trends between faces are barely tested. No measured case had a halogen, a precursor or a large ligand, or was on Mo or a compound.", "In all 26 whole reactions that were checked against tabulated enthalpies (of metal halides, carbonyls and RuO₄), all four methods put the way from the gaseous precursor to the film too far uphill, by a mean 1.6 to 1.9 eV a molecule (47% to 57% of the mean size). Their spread doesn't show this error, and how it's shared among the steps is unknown.", "That check is of clean faces. Among spectators only two values were checked, water's binding among O on Ru and CO's barrier to burning among O on Rh (with 0.44 of a layer, against the measured 0.5), and the mean absolute error was 0.18 eV (20% of the mean size) in rev-vdW-DF2, 0.33 (37%) in r²SCAN+rVV10, 0.18 (21%) in optB88-vdW and 0.27 (30%) in RPBE. These are too few for a pass.", "A lower arrangement may exist. A fragment that is no step's reactant has seldom had such a start.", "Of 161 random states and tops on covered faces, a search twice as long from another seed found one lower by over 0.1 eV for 29 (18%), by 1.12 eV at most, and only a higher one for 25. It found one for 1 of the 2 that had none.", "In 14 random cases with no spin in the narrower cells, VASP's r²SCAN+rVV10 gave the saddles' heights over their two ends within 0.008 eV of this program's on average (1.0% of their mean size), and 0.04 eV at worst."], "search": "The learned potential PET-MAD relaxed 56 starts, and then 32 changes to the lowest. The starts brought the free molecule down onto the layer or into a hole in it, or took its poses from the clean face, so a lower form may lie behind a barrier. Some were set aside, as one of the slab's atoms left its site (1 start). Another learned potential relaxed the lowest again. DFT relaxed 5 of the proposed structures.", "reaction": "NiCp2(g) → NiCp2*", "its_energy_eV": {"covered": {"rev-vdW-DF2": -1.15, "r²SCAN+rVV10": -0.95, "optB88-vdW": -1.26, "RPBE": 0.73, "range": "1.99 eV, 195% of their mean size (0.31 eV without RPBE)", "signs": "differ, but only by RPBE's"}, "clean": {"rev-vdW-DF2": -1.91, "r²SCAN+rVV10": -1.77, "optB88-vdW": -1.91, "RPBE": -0.67}}, "rise_from_the_clean_face_eV": {"rev-vdW-DF2": 0.75, "r²SCAN+rVV10": 0.82, "optB88-vdW": 0.65, "RPBE": 1.4, "range": "0.75 eV, 83% of their mean size (0.17 eV without RPBE)", "signs": "agree"}, "in_rev-vdW-DF2": {"bonded": "C to 1 Si (×2)", "bonded_on_the_clean_face": "C to 1 Si (×2)", "bonds_to_the_slab_Å": {"C16–Si(s)": [1.97], "C18–Si(s)": [1.97]}, "own_bonds_Å": {"Ni1–C2": 2.16, "Ni1–C4": 2.12, "C2–C4": 1.42, "Ni1–C6": 2.09, "C4–C6": 1.44, "Ni1–C8": 2.1, "C6–C8": 1.42, "Ni1–C10": 2.09, "C2–C10": 1.43, "C8–C10": 1.44, "Ni1–C12": 1.92, "Ni1–C14": 2.01, "C12–C14": 1.44, "C14–C16": 1.5, "C16–C18": 1.55, "Ni1–C20": 2.02, "C12–C20": 1.44, "C18–C20": 1.5}, "bader_charge_e": -1.07, "bader_charges_e": {"Ni1": 0.56, "C2": -0.1, "C4": -0.12, "C6": -0.12, "C8": -0.12, "C10": -0.12, "C12": -0.14, "C14": -0.12, "C16": -0.53, "C18": -0.54, "C20": -0.11}, "work_function_eV": {"the_layer_alone": 3.89, "with_it": 3.88}, "to_the_nearest_spectators_Å": ["H15–H(l) 2.21", "H17–H(l) 2.28", "H15–H(l) 2.77"], "structure_Å": "Ni1 0.00 0.00 4.05; C2 0.42 -0.33 6.14; H3 1.23 -0.93 6.54; C4 0.47 1.06 5.82; H5 1.33 1.71 5.95; C6 -0.81 1.45 5.30; H7 -1.08 2.46 4.98; C8 -1.65 0.31 5.29; H9 -2.69 0.28 4.96; C10 -0.88 -0.80 5.77; H11 -1.23 -1.82 5.87; C12 1.09 -0.58 2.58; H13 2.08 -0.99 2.82; C14 0.74 0.79 2.35; H15 1.45 1.62 2.40; C16 -0.53 0.89 1.56; H17 -1.23 1.63 1.98; C18 -1.10 -0.55 1.57; H19 -2.15 -0.60 1.88; C20 -0.16 -1.28 2.49; H21 -0.25 -2.36 2.67; Si(s) -0.39 1.58 -0.29; Si(s) -1.01 -1.31 -0.24; H(l) 3.22 2.63 3.26; H(l) -3.04 2.61 2.94; H(l) 0.20 4.07 2.11"}, "run_times": ["a search for a fragment's layers with the learned potential PET-MAD (228 atoms): 10,190 s on 16 vCPUs (Intel Xeon).", "anneals by molecular dynamics, and relaxations with a learned potential, and not DFT (156 atoms): 132 s on one shared H100.", "relaxations with a learned potential, and not DFT, 2 runs (156 to 177 atoms): 3 to 4 s each on one shared H100.", "rev-vdW-DF2 relaxation of a slab in our DFT code, 9 runs (156 to 177 atoms): 321 to 1,996 s each on 16 vCPUs (AMD EPYC, Intel Xeon).", "rev-vdW-DF2 single point on a slab in our DFT code, with a search for lower electronic states, 4 runs (156 to 177 atoms): 67 to 2,308 s each on 16 vCPUs (Intel Xeon).", "a search for a fragment's poses with the learned potential PET-MAD (141 atoms): 1,757 s on 16 vCPUs (AMD EPYC).", "a search for a fragment's poses among spectators with the learned potential PET-MAD (177 atoms): 774 s on 16 vCPUs (AMD EPYC).", "r²SCAN+rVV10 single point on a slab in our DFT code, with a search for lower electronic states, 2 runs (156 to 177 atoms): 455 to 460 s each on 16 vCPUs (AMD EPYC, Intel Xeon).", "optB88-vdW single point on a slab in our DFT code, with a search for lower electronic states, 2 runs (156 to 177 atoms): 107 to 155 s each on 16 vCPUs (AMD EPYC, Intel Xeon).", "RPBE single point on a slab in our DFT code, with a search for lower electronic states, 2 runs (156 to 177 atoms): 100 to 107 s each on 16 vCPUs (AMD EPYC, Intel Xeon).", "rev-vdW-DF2 force constants of an adsorbate by finite differences in our DFT code, 4 runs (177 atoms): 1,201 to 2,391 s each on 16 vCPUs (AMD EPYC, Intel Xeon)."]}